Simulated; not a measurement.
{"formula": "NaGdO2", "space_group": "I4_1/amd", "property": "surface energy and band edges", "of": {"face": "(1 0 0)", "termination": "NaGdO2, with NaGdO2 at 2.33 Å beneath it as cut"}, "method": {"name": "r²SCAN on a slab, with HSE06 for the band edges that are marked so", "program": "dft", "known_error": "Magnets with a gap are untested, and on ten faces of other crystals ionisation energies were on average 0.8 eV too low in r²SCAN and 0.4 eV off in HSE06, and up to 1.7 and 1.1 too low."}, "notes": ["The slab was started in the crystal's magnetic order, and no other was tried at the face.", "The band edges are the crystal's own, and leave out the face's states in the gap.", "The moments are sizes, for each element's outermost atoms, however deep those lie. Each is within a sphere whose radius is about 0.4 of its atom's shortest bond, so a change in that bond at the face changes the value by that alone.", "The cut breaks 8.2 Gd–O (2.34 Å) and 8.2 Na–O (2.34 Å) bonds per nm², for the two new faces together.", "The slab's atoms weren't shaken in DFT, so any distortion that orders the orbitals at the face may have been missed. In our tests with a U on six faces whose ions have a choice of orbitals, shaking lowered two surface energies, by 12 and 23%.", "The slab is bare and stoichiometric. A learned potential (PET-OMat, with Tb for Gd) chose its cut and starting positions, from which r²SCAN relaxed it, with its middle held. A reconstruction may have been missed.", "The remaining notes are on the crystal's structure and ground state.", "The gap in r²SCAN is typically 20 to 30% too narrow, by our tests.", "r²SCAN can choose the wrong magnetic order, or give one to a crystal that really has none."], "caution": "Some of these results are doubtful; see the notes after them.", "structure": {"origin_choice": 2, "cell": {"a": 4.652, "c": 10.472}, "sites": [["Na", "4a", 0, 0.75, 0.125], ["Gd", "4b", 0, 0.25, 0.375], ["O", "8e", 0, 0.25, 0.153]], "relaxed_in": "r²SCAN", "starting_structure": "a measured one from the Crystallography Open Database", "slab": {"atoms": 64, "thickness_A": 18.6, "surface_cell": {"a": 4.65, "b": 10.47, "gamma": 90.0}}}, "values": {"surface_energy_J_per_m2": 0.78, "ionisation_energy_eV": 4.55, "electron_affinity_eV": 0.14, "ionisation_energy_hse06_eV": 5.29, "electron_affinity_hse06_eV": -0.12, "gap_at_face_eV": 3.64, "empty_surface_states_below_conduction_bottom_eV": 0.76, "tensile_surface_stress_averaged_over_directions_N_per_m": 1.5, "outer_atoms_move_out_from_slab_middle_A": {"Na": 0.1, "Gd": -0.1, "O": -0.04}, "moment_within_spheres_of_topmost_atoms_μB": {"Gd": 6.82}, "their_moment_within_spheres_in_the_crystal_μB": {"Gd": 6.86}}, "ground_state": {"method": "r²SCAN", "program": "dft", "energy_above_hull_meV_per_atom": 0, "magnetic_order": "antiferromagnetic"}, "notes_on_the_results": {"notes": ["The lowest of the face's empty states lies only 0.90 eV under the vacuum level, and so may reach well outside the face."]}, "run_times": {"this_property": ["The learned potential PET-OMat, first guess at the structure, which DFT may not use (8 atoms): 7 s on 4 vCPUs (Intel Xeon).", "The learned potential PET-OMat, screening and relaxations of candidate slabs, 3 runs (at most 96 atoms): from 28 s (1 face) to 3.8 min (12 faces) on 16 vCPUs, summing to 4.9 min.", "r²SCAN relaxation in a fixed cell (40 atoms, 8 k-points, spin-polarised, cell with vacuum, 6 steps): 5 s on one H100 GPU.", "r²SCAN relaxation in a fixed cell (24 atoms, 16 k-points, spin-polarised, cell with vacuum, 7 steps): 74 s on 4 vCPUs (Intel Xeon 6975P-C).", "r²SCAN single point, 5 runs (spin-polarised): from 8 s (8 atoms, 5×5×5 k-mesh) to 3.5 min (24 atoms, 25 k-points, cell with vacuum) on 4 vCPUs, summing to 6.0 min.", "r²SCAN relaxation in a fixed cell, 4 runs (spin-polarised, cell with vacuum): from 35 s (24 atoms, 16 k-points, 5 steps) to 74 s (40 atoms, 16 k-points, 6 steps) on 16 vCPUs (AMD EPYC), summing to 3.8 min.", "r²SCAN single point, 4 runs (spin-polarised, cell with vacuum): from 27 s (32 atoms, 25 k-points) to 61 s (64 atoms, 10 k-points) on 16 vCPUs (AMD EPYC), summing to 2.8 min.", "r²SCAN single point, 3 runs (spin-polarised, cell with vacuum): from 24 s (24 atoms, 9 k-points) to 74 s (40 atoms, 6 k-points) on 4 vCPUs (AMD EPYC), summing to 2.3 min.", "r²SCAN single point with band energies, 3 runs (spin-polarised, cell with vacuum): from 55 s (32 atoms, 25 k-points, bands at 28 k-points) to 2.3 min (64 atoms, 10 k-points, bands at 18 k-points) on 16 vCPUs (AMD EPYC), summing to 5.1 min.", "r²SCAN single point with band energies (8 atoms, 75 k-points, bands at 1 k-point, spin-polarised): 9 s on 4 vCPUs (AMD EPYC).", "HSE06 single point with band energies (8 atoms, 75 k-points, bands at 5 k-points, spin-polarised): 22 s on 16 vCPUs (AMD EPYC).", "HSE06 single point, 3 runs (spin-polarised, cell with vacuum): from 53 s (24 atoms, 9 k-points) to 3.5 min (40 atoms, 6 k-points) on 16 vCPUs (AMD EPYC), summing to 5.4 min.", "Together these used 6.6 vCPU-hours and 5 s of an H100.", "These runs were for 3 cuts of its faces together."]}}